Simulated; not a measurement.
{"formula": "Pd", "space_group": "Fm-3m", "property": "magnetic ordering temperature, exchange couplings and magnons", "method": {"name": "r²SCAN linear response, with a classical Monte Carlo", "program": "The DFT code and UppASD 6.0.2"}, "notes": ["The spins are turned slightly, with all the electrons free to relax, and the energy is mapped on E = −Σ J e·e over pairs of unit vectors, so a positive J favours parallel spins.", "The Curie–Weiss temperature is much rougher than an ordering temperature, and can have the wrong sign where couplings compete.", "A coupling's neighbours are the number of such pairs that an atom of its first site has, on average."], "caution": "Some of these results are doubtful; see the notes after them.", "structure": {"cell": {"a": 3.912}, "sites": [["Pd", "4a", 0, 0, 0]], "relaxed_in": "r²SCAN", "starting_structure": "a measured one from the Crystallography Open Database"}, "values": {"curie_temperature_K": 440, "mean_field_temperature_K": 524, "curie_weiss_temperature_K": 524, "model_keeps_the_order": true, "magnon_bandwidth_meV": 868, "spin_wave_stiffness_meV_Å2": 983, "exchange_stiffness_pJ_per_m": 11, "mean_spins_with_what_they_induce_μB": {"Pd": 0.42}, "chief_couplings": [{"pair": "Pd–Pd", "distance_Å": 2.77, "neighbours": 12, "J_meV": 9.6}, {"pair": "Pd–Pd", "distance_Å": 3.91, "neighbours": 6, "J_meV": 1.5}, {"pair": "Pd–Pd", "distance_Å": 4.79, "neighbours": 24, "J_meV": -0.47}, {"pair": "Pd–Pd", "distance_Å": 5.53, "neighbours": 12, "J_meV": 2.4}, {"pair": "Pd–Pd", "distance_Å": 6.19, "neighbours": 24, "J_meV": -0.15}, {"pair": "Pd–Pd", "distance_Å": 8.3, "neighbours": 12, "J_meV": 0.3}, {"pair": "Pd–Pd", "distance_Å": 8.3, "neighbours": 24, "J_meV": 0.08}]}, "measured": ["Measurements find no magnetic order (quoted by Finazzi et al., Scientific Reports, 2018).", "Measured: Curie-Weiss temperature -228 K (fcc, from high-temperature Curie-Weiss fit)."], "ground_state": {"method": "r²SCAN", "program": "dft", "energy_above_hull_meV_per_atom": 0, "magnetic_order": "ferromagnetic"}, "notes_on_the_results": {"notes": ["In this calculation it is a metal.", "All of one atom's couplings add up to: Pd +135 meV. The model fades them out between 12 and 24 Å, and each sum is of the faded ones, though the chief couplings are given whole.", "In the model this order is stable against every small turn, so no spiral, canting or other order lies lower.", "Moments this small change their size as they turn, which the model leaves out, so the temperatures may be wrong by a factor of two or more.", "The magnons are from linear spin-wave theory without anisotropy. The higher magnons would be broadened by the electrons' spin flips. The model holds these small moments at a fixed size, so its magnons may be far off.", "The response is on a k-mesh of 13,824 points, with a smearing of 0.1 eV.", "A metal's distant couplings converge slowly. In our test on 142 metals of up to 16 atoms, by the force theorem, a k-mesh 1.5 times as fine, with the couplings faded out by 36 Å, changed the mean-field temperature by a median 1%. It changed those stiffnesses and magnon speeds that we would give as values by a median 3%, and one in ten by over 14%, and it reversed the order's stability against small turns in 9 of the metals.", "The remaining notes are on the crystal's structure and ground state.", "Learned potentials relaxed some other structures of this formula and put them higher, and DFT didn't calculate them, so one may still be lower.", "DFT often gives a metal weak moments that the real one lacks, so this one's may not be real."]}, "run_times": {"this_property": ["r²SCAN single point (1 atom, 10×10×10 k-mesh, spin-polarised, light settings): 2 s on 4 vCPUs (Intel Xeon).", "r²SCAN single point with exchange couplings (1 atom, 24×24×24 k-mesh, spin-polarised): 2.1 min on 4 vCPUs (Intel Xeon).", "UppASD, classical Heisenberg Monte Carlo temperature scan with the model's ground state and spin waves (1 spin and 1,962 couplings per cell, supercells of some thousands of spins): 14 min on 4 vCPUs (AMD EPYC).", "Together these used 63 vCPU-minutes."]}}